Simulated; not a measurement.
{"formula": "KLiZnO2", "space_group": "C2/m", "property": "lattice thermal conductivity", "of": {"temperature_K": 600}, "method": {"name": "the phonons' Boltzmann equation with three-phonon, four-phonon and isotope scattering, and wave-like tunnelling between branches, on forces from r²SCAN", "program": "The DFT code, phono3py 4.13 and FourPhonon 1.3, with our own scripts for the force constants", "known_error": "In our tests near 300 K, some in PBEsol, crystals that were too anharmonic for this method or had imaginary modes came out at 0.3 to 4 times the measured value."}, "notes": ["The crystal is taken as perfectly ordered, and any mixing of its elements on one kind of site, as in a solid solution, would usually lower the conductivity, and greatly if their masses differ widely.", "An element's sites are numbered in the order in which the structure lists them.", "Wavevectors q are in the reciprocal axes of the conventional cell.", "The remaining notes are on the crystal's structure and ground state.", "The gap in r²SCAN is typically 20 to 30% too narrow, by our tests."], "caution": "Some of these results are doubtful; see the notes after them.", "structure": {"cell": {"a": 10.758, "b": 3.331, "c": 8.196, "beta": 120.06}, "sites": [["K", "4i", 0.163, 0, 0.1305], ["Li", "4i", 0.3411, 0, 0.555], ["Zn", "4i", 0.0441, 0, 0.6827], ["O", "4i", 0.1617, 0, 0.5616], ["O", "4i", 0.4626, 0, 0.1946]], "relaxed_in": "r²SCAN", "starting_structure": "a calculated one from the Materials Project"}, "values": {"conductivity_W_per_m_K": null}, "ground_state": {"method": "r²SCAN", "program": "dft", "energy_above_hull_meV_per_atom": 0, "magnetic_order": "none"}, "notes_on_the_results": {"notes": ["The conductivity isn't settled, since in displacements as large as thermal motion's at 600 K the cubic forces are 33.8% of the harmonic ones, and we trust force constants of the lattice at rest only up to 30%. Its phonons' widths are on average 7.1% of their frequencies. The fitted force constants give no imaginary phonon.", "The solution itself came to 1.99 W/(m K), as a mean over directions. That and the figures below may be far off, and count as no values. In our tests, crystals that were too anharmonic mostly came out at 0.4 to 0.9 times their measured conductivities, but CuI at 4 times. The force constants were fitted to the forces in 142 randomly displaced supercells, with Born charges found by perturbation theory with r²SCAN.", "By direction, the solution came to 1.72 W/(m K) along a, 2.97 along b and 1.49 along c, and its principal values are 1.26, 1.75 and 2.97. The lowest lies 13° from the normal to a and b.", "The heat capacity is 3.08 MJ/(m³ K). In displacements as large as classical thermal motion's, the cubic forces are 34% of the harmonic ones. The strongest bonds set that figure, which says little of a loosely held atom. Over all the modes, most of which carry little heat, the phonons' widths are on average 7.1% of their frequencies. Four-phonon collisions make 23% of the scattering of those that carry the heat.", "Half of the heat is carried by phonons below 73 cm⁻¹, and nine tenths below 223, in a spectrum that reaches 651. Half is carried by free paths of over 6.0 nm, in modes that hold 1.2% of the heat capacity. Half is carried by phonons that are faster than 2.7 km/s, and half by those that live longer than 2.0 ps. These medians follow whichever modes still carry the heat, so more scattering can raise them. Those figures are of the mean over directions. In the worst one, half of the heat is carried by modes that hold 0.37% of the heat capacity, and the carriers' velocities have a median component that way of 1.8 km/s, and their lifetimes a median of 3.1 ps. In the best, those are 2.0%, 2.0 km/s and 1.4 ps.", "By frequency, in steps of 50 cm⁻¹ from zero, the shares of the heat are 33, 34, 18, 5, 2, 1 and 2%, with 5% above 350. By branch, counted from the lowest at each wavevector, the first 6 carry 17, 28, 20, 5, 4 and 3%, and the other 24 together 23%.", "These are the 8 modes with the largest shares of the heat on this mesh of 1,050 wavevectors, each with its number of equivalent wavevectors, its frequency, speed and lifetime, and their joint share: branch 3 at q = (0, 1/15, 0), ×2, 42 cm⁻¹, 6.1 km/s, 8.3 ps, 2.4%; branch 3 at q = (1/5, 0, −1/7), ×2, 41 cm⁻¹, 5.8 km/s, 8.1 ps, 2.0%; branch 2 at q = (0, 1/15, 0), ×2, 21 cm⁻¹, 3.1 km/s, 25 ps, 1.9%; branch 2 at q = (0, 1/15, 1/7), ×4, 33 cm⁻¹, 3.5 km/s, 12 ps, 1.9%; branch 3 at q = (1/5, 1/15, −1/7), ×4, 54 cm⁻¹, 5.4 km/s, 4.7 ps, 1.7%; branch 2 at q = (1/5, 1/15, −1/7), ×4, 35 cm⁻¹, 3.5 km/s, 10 ps, 1.6%; branch 3 at q = (1/5, 0, 0), ×2, 41 cm⁻¹, 5.6 km/s, 6.8 ps, 1.6%; branch 2 at q = (1/5, 0, −1/7), ×2, 23 cm⁻¹, 3.3 km/s, 16 ps, 1.3%. The modes nearest Γ also stand for the longer waves that the mesh misses, so their shares, and those of the lowest frequencies, depend on the mesh. The four-phonon rates are sampled at random, so the lifetime and share of a mode that is scattered mostly that way can be far off.", "It would be 27% higher without four-phonon scattering, the same with one isotope of each element, and 2% lower by relaxation times, which treat every collision as resisting the flow. Tunnelling between modes gives 22% of it, or 0.43 W/(m K), which is left out of the shares of the heat above. Our own correction for the longest sound waves, which phono3py's mesh samples poorly, gives 9% of the conductivity. In grains of 100 nm, whose walls scatter every phonon, it is 1.79 W/(m K), or 90% as much. That includes 0.43 W/(m K) of tunnelling, which was calculated again with the walls' scattering added to the modes' widths. Of the heat in those grains, tunnelling aside, half is carried below 80 cm⁻¹ and nine tenths below 245, and the lowest three branches carry 61%. With tunnelling, the conductivity within such a grain is 1.51 W/(m K) along a, 2.72 along b and 1.31 along c. Tunnelling isn't calculated again for the mean values without four-phonon scattering and with one isotope of each element, but is held at 0.43 W/(m K).", "By the fitted force constants, the lowest optical mode at Γ is 80 cm⁻¹, moving the atoms mostly along b, with 83% of its kinetic energy on K and 15% on Zn; and the lowest mode of the waves that double the cell, at q = (0, 0, 1/2), is 40 cm⁻¹, moving the atoms mostly along b, with 49% of its kinetic energy on Zn, 25% on K and 21% on O (11% on O1 and 10% on O2). A mode can be low because its atoms are heavy, so these shares needn't show which atom is held most loosely.", "At 600 K its phonons are strongly damped. Heat then also shifts their frequencies, which is left out, and can change the value by a third or more.", "A separate calculation of its harmonic spectrum, by frozen waves, found no imaginary mode at its own wavevectors."]}, "run_times": {"this_property": ["Drawing of randomly displaced supercells: 2 s on 4 vCPUs (AMD EPYC).", "r²SCAN single point, 134 runs: from 8 s (30 atoms, 2×2×2 k-mesh) to 22 s (50 atoms, 2×2×2 k-mesh) on 4 vCPUs (AMD EPYC), summing to 33 min.", "r²SCAN single point, 12 runs (50 atoms, 12 k-points): 8 to 24 s each on 16 vCPUs, summing to 2.1 min.", "r²SCAN DFPT permittivity and Born charges with their ground state (10 atoms, 108 k-points, further k-points of its own for the field's response): 12 s on 16 vCPUs (AMD EPYC).", "phono3py and FourPhonon, phonon Boltzmann transport with three-phonon scattering and randomly sampled four-phonon processes, after a fit of force constants to given forces (10 atoms, 1,050 three-phonon q-points): 5.0 min on 16 vCPUs (AMD EPYC).", "Together these used 4.2 vCPU-hours."]}}